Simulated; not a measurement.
{"formula": "KCdPdCl6", "space_group": "C2", "property": "relaxed structure and formation energy", "method": {"name": "r²SCAN+rVV10", "program": "dft"}, "notes": ["A learned potential took the relaxation's first steps, and DFT finished it. No distortion of lower symmetry was looked for, except any that an order of spins or orbitals brings, so the crystal may be unstable against one.", "The hull is built from a list of measured and predicted phases of these elements, in the same method. Most of those were relaxed by a learned potential and then loosely by DFT, which in a few left the potential's cell as it was.", "In our tests the cohesive energies of 22 transition metals missed by 0.4 eV per atom on average, and a compound carries its elements' errors in proportion.", "A label such as Cl1 counts that element's sites, in the structure's order.", "Our list of phases has no other structure of this formula, so none was compared.", "Its gap is called direct or indirect in the zone of the magnetic cell, which is twice as large as the crystal's primitive cell and folds its bands.", "Without a U, the gap in r²SCAN+rVV10 of a compound with moments on an open d shell can be several times too narrow.", "r²SCAN+rVV10 can choose the wrong magnetic order, or give one to a crystal that really has none."], "caution": "Some of these results are doubtful; see the notes after them.", "values": {"formation_energy_eV_per_atom": -1.263, "energy_above_hull_meV_per_atom": 64, "cohesive_energy_eV_per_atom": 2.88, "band_gap_eV": 0.87, "gap_is_direct": false, "least_direct_gap_eV": 0.92, "density_g_per_cm3": 3.16, "volume_Å3_per_atom": 27.47, "magnetic_order": "antiferromagnetic", "kind_of_order_is_decided_in_this_method": false, "net_moment_μB_per_formula_unit": 0.0, "dimensions_of_bonding": 3, "is_polar": true, "nearest_neighbours_Å": {"Pd–Cl": 2.33, "Cd–Cl": 2.55, "K–Cl": 3.07}, "neighbours": {"K": "6 Cl (2 at 3.07, 2 at 3.08 and 2 at 3.09 Å) [KCl₆ octahedron, angles 82 to 99°]", "Cd": "6 Cl (2 at 2.55, 2 at 2.66 and 2 at 2.67 Å) [CdCl₆ octahedron, angles 75 to 106°]", "Pd": "6 Cl (2 at 2.33, 2 at 2.35 and 2 at 2.59 Å)", "Cl1": "1 Pd at 2.33 Å, 1 Cd at 2.66 Å (Pd–Cl–Cd 99°) and 1 K at 3.08 Å", "Cl2": "1 Pd at 2.35 Å, 1 Cd at 2.67 Å (Pd–Cl–Cd 97°) and 1 K at 3.09 Å", "Cl3": "1 Cd at 2.55 Å, 1 Pd at 2.59 Å (Cd–Cl–Pd 94°) and 1 K at 3.07 Å"}, "shortest_distances_of_other_pairs_Å": {"Cd–Pd": 3.76}, "lowest_mixture_of_other_formulas": [{"formula": "K2PdCl6", "space_group": "Fm-3m", "share_of_atoms": 0.5, "formation_energy_eV_per_atom": -1.465, "structure_is_from": "the Materials Project"}, {"formula": "CdCl2", "space_group": "R-3m", "share_of_atoms": 0.333, "formation_energy_eV_per_atom": -1.429, "structure_is_from": "the Materials Project"}, {"formula": "PdCl2", "space_group": "P2_1/c", "share_of_atoms": 0.167, "formation_energy_eV_per_atom": -0.712, "structure_is_from": "the Materials Project"}], "energy_above_that_mixture_meV_per_atom": 64}, "structure": {"cell": {"a": 6.729, "b": 10.952, "c": 6.718, "beta": 92.68}, "sites": [["K", "2a", 0, 0, 0], ["Cd", "2b", 0, 0.676, 0.5], ["Pd", "2b", 0, 0.3294, 0.5], ["Cl", "4c", 0.1384, 0.483, 0.7032], ["Cl", "4c", 0.1666, 0.1826, 0.6999], ["Cl", "4c", 0.2041, 0.8161, 0.7323]], "relaxed_in": "r²SCAN+rVV10", "before_relaxation": {"source": "a calculated one from the Alexandria database", "space_group": "C2", "cell": {"a": 6.868, "b": 11.214, "c": 6.925, "beta": 92.29}, "sites": [["K", "2a", 0, 0, 0], ["Cd", "2b", 0, 0.6769, 0.5], ["Pd", "2b", 0, 0.3322, 0.5], ["Cl", "4c", 0.1332, 0.4845, 0.6989], ["Cl", "4c", 0.1638, 0.1877, 0.6957], ["Cl", "4c", 0.2015, 0.8167, 0.7251]]}}, "notes_on_the_results": {"notes": ["Through its 6 Cl, Cd shares edges with 3 Pd. Through its 6 Cl, Pd shares edges with 3 Cd. That count leaves out K.", "The formation energy is relative to bcc K, hcp Cd, fcc Pd (ferromagnetic in r²SCAN+rVV10, unlike the real metal; the moments lower that metal by about 10 meV per Pd atom) and Cl₂ molecules.", "The magnetic order is undecided, since the lowest states are too close to rank with confidence.", "The gap depends on the order: in r²SCAN+rVV10 and on the same k-points, another state, with a net moment of 1.0 μB per formula unit, has a gap that is 0.07 eV narrower."], "on_the_method": {"known_error": "On compounds with a large volume per atom in our tests, it missed measured formation enthalpies by 0.06 eV per atom and volumes by 1.7% on average. Its competing phases and elements may have used any of our builds. Put on one zero, their energies agreed within 0.13 meV per atom in nine of ten, but about one magnetic run in fifty ended in another state."}}, "run_times": {"relaxation_and_ground_state": ["The learned potential PET-MAD, first guess at the structure, which DFT may not use (9 atoms): 20 s on 4 vCPUs (Intel Xeon).", "r²SCAN+rVV10 single point, 2 runs (9 atoms): 17 s (84 k-points, light settings) and 24 s (36 k-points, spin-polarised) on 4 vCPUs (Intel Xeon).", "r²SCAN+rVV10 single point, 15 runs (spin-polarised): from 9 s (9 atoms, 96 k-points, light settings) to 44 s (18 atoms, 90 k-points) on 16 vCPUs (Intel Xeon), summing to 4.8 min.", "r²SCAN+rVV10 relaxation (9 atoms, 72 k-points, spin-polarised, 7 steps): 28 s on 16 vCPUs (Intel Xeon).", "r²SCAN+rVV10 single point with band energies, 2 runs (18 atoms, 90 k-points, spin-polarised): 44 s (bands at 45 k-points) and 2.6 min (bands at 155 k-points) on 16 vCPUs (Intel Xeon).", "Together these used 2.4 vCPU-hours."]}}